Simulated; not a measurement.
{"formula": "ZnAl2SeS3", "space_group": "P1", "property": "Seebeck coefficient against doping and temperature", "of": {"carriers": "holes"}, "method": {"name": "Boltzmann equation at a constant relaxation time, on HSE06's bands with spin–orbit coupling, as our own script fitted them to its levels and r²SCAN's", "program": "The DFT code and BoltzTraP2 26.3.1", "known_error": "In our only tests with gaps over 1 eV in r²SCAN, on three oxides and TiCoSb, whose gaps reach 2.2 eV, it fell short of all 14 measured coefficients, typically by a third."}, "notes": ["BoltzTraP2 interpolated the bands from 575 k-points that symmetry leaves distinct, and misses further points near the edges by about 1 meV.", "Each mass is that of one parabolic band with as many holes and the same conductivity or Seebeck coefficient.", "The values without an axis are for grains of all orientations side by side. In so low a symmetry the axes are the conductivity's principal ones, which are found anew at each doping and temperature.", "While one sign of carrier conducts, the coefficient depends on how the relaxation time changes with energy, and not on its length. The second set of values has scattering in proportion to the density of states, which in doped crystals missed measurements by more, nearly always falling short, and sometimes had the wrong sign.", "Doping only moves the Fermi level in the static crystal's bands, which is crude at 10²¹ per cm³. Phonon drag and polarons are left out, and whether the crystal can be so doped or so heated isn't calculated.", "The remaining notes are on the crystal's structure and ground state.", "The gap in r²SCAN is typically 20 to 30% too narrow, by our tests."], "caution": "Some of these results are doubtful; see the notes after them.", "structure": {"cell": {"a": 5.372, "b": 5.39, "c": 6.426, "alpha": 113.88, "beta": 114.01, "gamma": 90.69}, "sites": [["Zn", "1a", 0, 0, 0], ["Al", "1a", 0.5086, 0.491, 0.0001], ["Al", "1a", 0.7641, 0.2562, 0.5094], ["Se", "1a", 0.3849, 0.8654, 0.2738], ["S", "1a", 0.1333, 0.1308, 0.7469], ["S", "1a", 0.6261, 0.6108, 0.747], ["S", "1a", 0.875, 0.3784, 0.2555]], "relaxed_in": "r²SCAN", "starting_structure": "a calculated one from the Open Quantum Materials Database"}, "values": {"net_doping_per_cm3": [1e+18, 1e+19, 1e+20, 1e+21], "seebeck_coefficient_microvolt_per_K": {"300 K": [628, 431, 247, 106], "600 K": [739, 541, 345, 161], "900 K": [785, 587, 389, 196]}, "seebeck_coefficient_with_scattering_by_density_of_states_microvolt_per_K": {"300 K": [526, 330, 150, 47], "600 K": [649, 451, 258, 97], "900 K": [718, 520, 323, 144]}, "seebeck_coefficient_by_axis_microvolt_per_K": {"best conducting": {"300 K": [630, 434, 249, 103], "600 K": [733, 534, 338, 150], "900 K": [771, 573, 375, 178]}, "second": {"300 K": [612, 415, 232, 101], "600 K": [738, 540, 346, 170], "900 K": [799, 601, 404, 215]}, "third": {"300 K": [661, 464, 281, 150], "600 K": [798, 601, 405, 221], "900 K": [854, 656, 458, 265]}}, "conductivity_over_relaxation_time_1e18_per_ohm_m_s": {"300 K": [0.021, 0.2, 2.0, 17], "600 K": [0.016, 0.16, 1.6, 14], "900 K": [0.013, 0.13, 1.3, 12]}, "conductivity_over_relaxation_time_by_axis_1e18_per_ohm_m_s": {"best conducting": {"300 K": [0.045, 0.45, 4.4, 38], "600 K": [0.035, 0.35, 3.4, 30], "900 K": [0.026, 0.26, 2.6, 23]}, "second": {"300 K": [0.014, 0.14, 1.3, 9.8], "600 K": [0.01, 0.1, 0.98, 8.5], "900 K": [0.0082, 0.082, 0.81, 7.4]}, "third": {"300 K": [0.0031, 0.031, 0.31, 3.3], "600 K": [0.0036, 0.036, 0.36, 3.8], "900 K": [0.0039, 0.039, 0.39, 4.0]}}, "fermi_level_below_the_valence_band_top_eV": {"300 K": [-0.12, -0.06, 0.01, 0.11], "600 K": [-0.31, -0.19, -0.07, 0.08], "900 K": [-0.53, -0.35, -0.17, 0.03]}, "conductivity_mass_in_electron_masses": {"300 K": [1.4, 1.4, 1.4, 1.6], "600 K": [1.7, 1.7, 1.8, 2.0], "900 K": [2.2, 2.2, 2.2, 2.4]}, "seebeck_mass_in_electron_masses": {"300 K": [2.8, 2.9, 3.1, 3.8], "600 K": [3.3, 3.3, 3.4, 3.4], "900 K": [3.2, 3.2, 3.2, 3.1]}, "highest_power_factor_over_relaxation_time_1e10_W_per_m_K2_s": {"300 K": 20, "600 K": 37, "900 K": 44}, "doping_at_that_power_factor_per_cm3": {"300 K": 7e+20, "600 K": 9e+20, "900 K": 1e+21}, "seebeck_coefficient_at_that_power_factor_microvolt_per_K": {"300 K": 125, "600 K": 169, "900 K": 196}, "gap_of_these_bands_eV": 3.87}, "ground_state": {"method": "r²SCAN", "program": "dft", "energy_above_hull_meV_per_atom": 8, "magnetic_order": "none"}, "notes_on_the_results": {"notes": ["The bands are r²SCAN's, corrected by a fit to HSE06's own levels at 71 k-points. Near the edges the fit misses a point that is left out of it by about 4 meV, on average.", "The bands have a gap of 3.87 eV, against a gap of 3.34 eV in r²SCAN with spin–orbit coupling.", "Within 0.3 eV of their top, the valence bands have maxima at the zone-boundary point k = (0.5, −0.5, 0) (one valley), at Γ (one valley, 0.06 eV lower), at the zone-boundary point k = (0.5, 0.5, −0.5) (one valley, in one spin–orbit branch, 0.14 eV lower) and at Γ (one valley, 0.20 eV lower). Here k is in the reciprocal axes of the conventional cell. Valleys with a barrier of under 15 meV between them count as one. Where the coupling parts the spins, a valley that is named for a point may lie beside it.", "The highest power factor is sought among the dopings of 10¹⁷ to 10²¹ per cm³ that give the coefficient the carriers' own sign, and leave the Fermi level within 0.5 eV of the gap. At 900 K it is still rising at one of those limits."]}, "run_times": {"this_property": ["r²SCAN+SOC single point with band energies, 7 runs (7 atoms, 72 k-points): from 9 s (bands at 21 k-points) to 24 s (bands at 148 k-points) on 16 vCPUs, summing to 1.9 min.", "Gaussian-process model of a hybrid's correction to the bands, 3 runs: 5 to 6 s each on 4 vCPUs (Intel Xeon), summing to 16 s.", "HSE06+SOC single point with band energies, 2 runs (7 atoms, 45 k-points, light settings): 70 s (bands at 20 k-points) and 76 s (bands at 28 k-points) on 16 vCPUs (AMD EPYC).", "BoltzTraP2, band interpolation and Boltzmann transport (7 atoms, 16 bands, 575 irreducible k-points): 14 s on 4 vCPUs (Intel Xeon).", "BoltzTraP2, band interpolation and search for valleys (7 atoms, 16 bands, 575 irreducible k-points): 10 s on 4 vCPUs (Intel Xeon).", "Together these used 71 vCPU-minutes."]}}